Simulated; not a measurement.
{"formula": "LaRh2B2", "space_group": "I4/mmm", "property": "relaxed structure and formation energy", "method": {"name": "r²SCAN", "program": "dft", "known_error": "On alloys and other crystals with few anions or none in our tests, it missed measured formation enthalpies by 0.05 eV per atom and volumes by 1.5% on average. Its competing phases and elements may have used any of our builds. Put on one zero, their energies agreed within 0.13 meV per atom in nine of ten, but about one magnetic run in fifty ended in another state."}, "notes": ["A learned potential took the relaxation's first steps, and DFT finished it. No distortion of lower symmetry was looked for, except any that an order of spins or orbitals brings, so the crystal may be unstable against one.", "The hull is built from a list of measured and predicted phases of these elements, in the same method. Most of those were relaxed by a learned potential and then loosely by DFT, which in a few left the potential's cell as it was.", "In our tests the cohesive energies of 22 transition metals missed by 0.4 eV per atom on average, and a compound carries its elements' errors in proportion.", "The states at the Fermi level are averaged over about 0.1 eV.", "The formation energy is relative to double hcp La, fcc Rh and α-rhombohedral B."], "values": {"formation_energy_eV_per_atom": -0.723, "energy_above_hull_meV_per_atom": 36, "cohesive_energy_eV_per_atom": 6.16, "band_gap_eV": 0.0, "states_at_fermi_level_per_eV_per_atom": 0.3, "unenhanced_sommerfeld_coefficient_mJ_per_K2_per_mol_of_atoms": 0.71, "density_g_per_cm3": 7.93, "volume_Å3_per_atom": 15.35, "magnetic_order": "none", "dimensions_of_bonding": 3, "is_polar": false, "nearest_neighbours_Å": {"Rh–B": 2.13, "La–B": 3.2}, "neighbours": {"La": "10 B (8 at 3.20 and 2 at 3.49 Å), 8 Rh at 3.22 Å and 4 La at 3.85 Å", "Rh": "4 B at 2.13 Å, 4 Rh at 2.73 Å and 4 La at 3.22 Å", "B": "4 Rh at 2.13 Å and 4 La at 3.20 Å"}, "lowest_mixture_of_other_formulas": [{"formula": "La2Rh5B4", "space_group": "Fmmm", "share_of_atoms": 0.776, "formation_energy_eV_per_atom": -0.762, "structure_is_from": "the Materials Project"}, {"formula": "La2RhB10", "space_group": "Pbam", "share_of_atoms": 0.153, "formation_energy_eV_per_atom": -0.66, "structure_is_by_analogy": true}, {"formula": "LaRh", "space_group": "P6_3/mmc", "share_of_atoms": 0.071, "formation_energy_eV_per_atom": -0.812, "structure_is_from": "Alexandria"}], "energy_above_that_mixture_meV_per_atom": 27}, "structure": {"cell": {"a": 3.854, "c": 10.331}, "sites": [["La", "2a", 0, 0, 0], ["Rh", "4d", 0, 0.5, 0.25], ["B", "4e", 0, 0, 0.3375]], "relaxed_in": "r²SCAN", "before_relaxation": {"source": "a calculated one from the Alexandria database", "space_group": "I4/mmm", "cell": {"a": 3.873, "c": 10.282}, "sites": [["La", "2a", 0, 0, 0], ["Rh", "4d", 0, 0.5, 0.25], ["B", "4e", 0, 0, 0.3403]]}}, "notes_on_the_results": {"notes": ["The crystal lies 36 meV per atom above another structure of this formula, one from OQMD in space group Fddd. That structure has a formation energy of −0.759 eV per atom and 15.1 Å³ per atom, and is listed with 10 atoms in its primitive cell. On its own mesh of k-points, that structure's gap is zero in r²SCAN.", "The relaxed crystal is itself among the listed phases, one built by analogy with a form of LaCo₂B₂.", "No lower state came from starting with parallel or opposed spins."]}, "run_times": {"relaxation_and_ground_state": ["The learned potential PET-MAD, first guess at the structure, which DFT may not use (5 atoms): 12 s on 4 vCPUs (AMD EPYC).", "r²SCAN single point, 9 runs: from 5 s (5 atoms, 576 k-points, light settings) to 14 s (10 atoms, 200 k-points, spin-polarised, light settings) on 4 vCPUs, summing to 75 s.", "r²SCAN single point (10 atoms, 288 k-points, spin-polarised, light settings): 8 s on 16 vCPUs (AMD EPYC).", "r²SCAN relaxation (5 atoms, 512 k-points, 6 steps): 10 s on 4 vCPUs (Intel Xeon).", "r²SCAN single point with band energies (5 atoms, 576 k-points, bands at 284 k-points): 12 s on 4 vCPUs (Intel Xeon).", "Together these used 9.4 vCPU-minutes."]}}